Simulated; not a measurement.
{"molecule": "LaCl2I", "what": "The cross section and rate for the ionisation of dichloroiodolanthanum by electrons, with its polarisability, in the gas", "formula": "Cl2ILa", "about": "Each species is calculated as one molecule in vacuum, in its lowest form found. Molecules are chosen to fill series, and some have never been made.", "series": ["The ions of MCl2I, in the gas", "The ions of LaCl2X, in the gas", "The ions of LaCl₃₋ₙIₙ, in the gas"], "method": {"structure": "The lowest form found of the neutral, a singlet, from starts that the learned potential OrbMol-v2 proposed. It was relaxed in ωB97X-D3(BJ), in PySCF.", "cross_section": "The binary-encounter-Bethe (BEB) model of Kim and Rudd (Phys. Rev. A 50, 3954), a formula with no fitted constant, on the binding and kinetic energies of Hartree–Fock orbitals from PySCF 2.15.1. Those are in def2-TZVP. The level with the largest share (93%) of the orbital that ωB97X-D3(BJ)'s ion lacks is moved to ωB97M-V's vertical ionisation energy, as is any that lies above that, and the others keep Hartree–Fock's energies, which are often too deep. The rates depend strongly on those levels, so they're rougher than the peak. It's the total over all the ions that a collision gives, but leaves out excitation followed by autoionisation. Orbitals of like energies are listed together. Atoms beyond Ne have that basis uncontracted, and SBKJC core potentials, after Huo and Kim (Chem. Phys. Lett. 319, 576). Ionisation from those cores is left out.", "on_G₀W₀'s_levels": "The same sum, on ωB97X-D3(BJ)'s orbitals in that basis, with their binding energies from PySCF's G₀W₀ (density-fitted, by analytic continuation), and with no level moved. Each estimates a band of the photoelectron spectrum, without spin–orbit coupling, though beyond about 20 eV a real band often breaks up into satellites. Levels that DFT puts deeper than 40 eV only keep DFT's energies, and are marked so. A level's make-up is Löwdin's, in the free atoms' orbitals.", "dipole_and_polarisability": "ωB97M-V without its VV10 term, in PySCF, with all electrons in x2c-TZVPPall and diffuse functions. The polarisability is the electronic part alone, from the dipole in small static fields."}, "checks_against_measurements": ["On 1 measured peak cross section of a transition metal's compound, BEB on Hartree–Fock's levels is off by 0.30 Å² (2.0%), but that is too few to judge. BEB on G₀W₀'s levels is off by 9.7%.", "The rates, and the cross sections away from the peak, aren't checked.", "On 23 measured first photoelectron bands of transition metals' compounds (mostly closed shells), G₀W₀ is off by a mean of 0.25 eV (2.6%) and at most 0.7 eV, which passes the limit of 5% that was set beforehand. Their deeper levels aren't checked.", "On 16 measured polarisabilities (of hydrides, halides, three metallocenes and OsO4), ωB97M-V is off by a mean of 0.31 Å³ (3.6%), which passes the limit of 6% that was set beforehand, as do its trends. It had no case like this one, so this counts as unchecked."], "vertical_ionisation_energy_eV": {"ωB97M-V": 9.65, "PBE0-D3(BJ)": 9.6, "r²SCAN-D4": 9.46, "B2GP-PLYP-D3(BJ)": 9.65, "CCSD(T)": 9.69}, "Hartree–Fock_orbitals_[binding_eV,kinetic_eV,electrons]": [[10.3, 12.9, 2, "moved to the ionisation energy"], [10.4, 12.3, 2], [10.9, 16.1, 2], [12.3, 22.5, 4], [12.5, 21.2, 4], [12.9, 23.4, 2], [13.3, 23.1, 2], [23.5, 11.8, 2], [27.2, 20.8, 2], [28.0, 17.9, 2], [29.8, 24.5, 2], [30.8, 18.9, 4], [50.6, 17.0, 2]], "BEB_cross_section_Å²": {"10 eV": 0.0786, "12 eV": 1.02, "15 eV": 3.89, "20 eV": 8.12, "30 eV": 12.7, "50 eV": 16.0, "70 eV": 16.2, "100 eV": 15.2, "200 eV": 11.4, "500 eV": 6.43, "1000 eV": 3.83}, "its_peak": {"eV": 62, "Å²": 16.3}, "BEB_rate_coefficient_for_Maxwellian_electrons_m³_per_s": {"kT = 2 eV": {"value": 6e-16, "with_the_methods'_highest_and_lowest_ionisation_energies": [5.9e-16, 6.3e-16]}, "kT = 3 eV": {"value": 4.8e-15, "with_the_methods'_highest_and_lowest_ionisation_energies": [4.7e-15, 4.9e-15]}, "kT = 5 eV": {"value": 2.9e-14, "with_the_methods'_highest_and_lowest_ionisation_energies": [2.9e-14, 2.9e-14]}, "kT = 10 eV": {"value": 1.3e-13, "with_the_methods'_highest_and_lowest_ionisation_energies": [1.3e-13, 1.4e-13]}}, "on_G₀W₀'s_levels": {"G₀W₀_levels_[binding_eV,kinetic_eV,electrons,make-up]": [[10.0, 13.0, 4, "90% I 5p"], [10.4, 17.0, 2, "76% I 5p"], [11.6, 22.7, 4, "96% Cl 3p"], [11.8, 21.1, 4, "84% Cl 3p"], [12.1, 23.2, 2, "82% Cl 3p"], [12.4, 23.0, 2, "86% Cl 3p"], [20.3, 11.8, 2, "88% I 5s"], [23.3, 18.8, 2, "77% Cl 3s"], [23.7, 16.3, 2, "82% Cl 3s"], [27.5, 24.5, 2, "99% La 5p"], [27.6, 21.1, 4, "83% La 5p"], [45.7, 17.3, 2, "98% La 5s", "DFT's"]], "BEB_cross_section_Å²": {"10 eV": 0.02, "12 eV": 1.27, "15 eV": 4.75, "20 eV": 9.22, "30 eV": 14.4, "50 eV": 17.8, "70 eV": 17.9, "100 eV": 16.7, "200 eV": 12.5, "500 eV": 6.96, "1000 eV": 4.13}, "its_peak": {"eV": 60, "Å²": 18.1}, "BEB_rate_coefficient_for_Maxwellian_electrons_m³_per_s": {"kT = 2 eV": 7.3e-16, "kT = 3 eV": 5.7e-15, "kT = 5 eV": 3.3e-14, "kT = 10 eV": 1.5e-13}, "agreement": "Its first level, at 9.90 eV, is within 1% of ωB97M-V's vertical ionisation energy without its spin–orbit shift. Its peak is 11% above that on Hartree–Fock's levels, and its rate at kT = 3 eV is 19% above theirs."}, "in_ωB97M-V": {"dipole_moment_D": 1.13, "mean_polarisability_Å³": 16.4}, "atoms_in_ωB97X-D3(BJ)_Å": "La 0.000 0.000 0.000; Cl 0.522 1.541 -2.015; Cl 1.717 -0.195 1.927; I -2.687 -1.079 0.362", "run_times": ["ωB97X-D3(BJ) relaxations of a neutral species, with its vibrations, and its single points in four functionals and with spin–orbit coupling, and its ions at that structure, its Hartree–Fock orbitals and its dipole in small fields, in PySCF (4 atoms): 549 s on 8 vCPUs (AMD EPYC).", "ωB97X-D3(BJ) single points of a neutral and its cation, with the neutral's Hartree–Fock orbitals and G0W0 levels, in PySCF (4 atoms): 71 s on 4 vCPUs (AMD EPYC)."]}